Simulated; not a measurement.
{"formula": "SrGeWO6", "space_group": "P312", "property": "Seebeck coefficient against doping and temperature", "of": {"carriers": "holes"}, "method": {"name": "Boltzmann equation at a constant relaxation time, on HSE06's bands with spin–orbit coupling, as our own script fitted them to its levels and r²SCAN's", "program": "The DFT code and BoltzTraP2 26.3.1", "known_error": "In our only tests with gaps over 1 eV in r²SCAN, on three oxides and TiCoSb, whose gaps reach 2.2 eV, it fell short of all 14 measured coefficients, typically by a third."}, "notes": ["BoltzTraP2 interpolated the bands from 104 k-points that symmetry leaves distinct, and misses further points near the edges by about 3 meV.", "Each mass is that of one parabolic band with as many holes and the same conductivity or Seebeck coefficient.", "The values without an axis are for grains of all orientations side by side.", "While one sign of carrier conducts, the coefficient depends on how the relaxation time changes with energy, and not on its length. The second set of values has scattering in proportion to the density of states, which in doped crystals missed measurements by more, nearly always falling short, and sometimes had the wrong sign.", "Doping only moves the Fermi level in the static crystal's bands, which is crude at 10²¹ per cm³. Phonon drag and polarons are left out, and whether the crystal can be so doped or so heated isn't calculated.", "The remaining notes are on the crystal's structure and ground state.", "In a wide-gap oxide of Ti, V, Nb, Ta, Mo or W, the gap in r²SCAN is typically 0 to 15% below the measured edge of absorption, by our tests."], "caution": "Some of these results are doubtful; see the notes after them.", "structure": {"cell": {"a": 5.102, "c": 5.355}, "sites": [["Sr", "1a", 0, 0, 0], ["Ge", "1d", "1/3", "2/3", 0.5], ["W", "1f", "2/3", "1/3", 0.5], ["O", "6l", 0.0035, 0.3885, 0.6994]], "relaxed_in": "r²SCAN", "starting_structure": "a calculated one from the Open Quantum Materials Database"}, "values": {"net_doping_per_cm3": [1e+18, 1e+19, 1e+20, 1e+21], "seebeck_coefficient_microvolt_per_K": {"300 K": [791, 592, 396, 208], "600 K": [869, 671, 473, 276], "900 K": [905, 707, 509, 311]}, "seebeck_coefficient_with_scattering_by_density_of_states_microvolt_per_K": {"300 K": [693, 495, 300, 130], "600 K": [817, 619, 421, 231], "900 K": [877, 679, 481, 286]}, "seebeck_coefficient_by_axis_microvolt_per_K": {"a": {"300 K": [784, 586, 389, 204], "600 K": [874, 676, 478, 283], "900 K": [915, 717, 518, 321]}, "c": {"300 K": [800, 601, 404, 213], "600 K": [862, 664, 465, 267], "900 K": [891, 693, 494, 296]}}, "conductivity_over_relaxation_time_1e18_per_ohm_m_s": {"300 K": [0.0056, 0.056, 0.56, 5.1], "600 K": [0.0038, 0.038, 0.38, 3.6], "900 K": [0.003, 0.03, 0.3, 2.9]}, "conductivity_over_relaxation_time_by_axis_1e18_per_ohm_m_s": {"a": {"300 K": [0.0048, 0.048, 0.48, 4.2], "600 K": [0.0032, 0.032, 0.32, 3.1], "900 K": [0.0026, 0.026, 0.26, 2.6]}, "c": {"300 K": [0.0072, 0.072, 0.72, 6.7], "600 K": [0.0049, 0.049, 0.49, 4.7], "900 K": [0.0036, 0.036, 0.36, 3.5]}}, "fermi_level_below_the_valence_band_top_eV": {"300 K": [-0.17, -0.11, -0.05, 0.01], "600 K": [-0.41, -0.29, -0.17, -0.05], "900 K": [-0.67, -0.49, -0.31, -0.13]}, "conductivity_mass_in_electron_masses": {"300 K": [5.0, 5.0, 5.1, 5.6], "600 K": [7.5, 7.5, 7.5, 7.8], "900 K": [9.5, 9.5, 9.5, 9.8]}, "seebeck_mass_in_electron_masses": {"300 K": [10, 10, 10, 10], "600 K": [9.2, 9.2, 9.2, 9.0], "900 K": [8.1, 8.1, 8.1, 8.0]}, "highest_power_factor_over_relaxation_time_1e10_W_per_m_K2_s": {"300 K": 22, "600 K": 28, "900 K": 28}, "doping_at_that_power_factor_per_cm3": {"300 K": 1e+21, "600 K": 1e+21, "900 K": 1e+21}, "seebeck_coefficient_at_that_power_factor_microvolt_per_K": {"300 K": 208, "600 K": 276, "900 K": 311}, "gap_of_these_bands_eV": 4.02}, "ground_state": {"method": "r²SCAN", "program": "dft", "energy_above_hull_meV_per_atom": 90, "magnetic_order": "none"}, "notes_on_the_results": {"notes": ["The bands are r²SCAN's, corrected by a fit to HSE06's own levels at 44 k-points. Near the edges the fit misses a point that is left out of it by about 4 meV, on average.", "The bands have a gap of 4.02 eV, against a gap of 2.98 eV in r²SCAN with spin–orbit coupling.", "Within 0.3 eV of their top, the valence bands have maxima at a point near k = (0.3, 0, 0) (6 valleys, in one spin–orbit branch), at a point near k = (0.31, 0, 0) (6 valleys, in one spin–orbit branch, 0.03 eV lower), at A (one valley, 0.04 eV lower), at a point near k = (0.19, 0.19, 0.08) (6 valleys, 0.09 eV lower) and further off at other points. Here k is in the reciprocal axes of the conventional cell. Valleys with a barrier of under 15 meV between them count as one. Where the coupling parts the spins, a valley that is named for a point may lie beside it.", "The highest power factor is sought among the dopings of 10¹⁷ to 10²¹ per cm³ that give the coefficient the carriers' own sign, and leave the Fermi level within 0.5 eV of the gap. At 300, 600 and 900 K it is still rising at one of those limits."]}, "run_times": {"this_property": ["r²SCAN+SOC single point with band energies, 2 runs (9 atoms, 81 k-points): 13 s (bands at 55 k-points) and 22 s (bands at 76 k-points) on 16 vCPUs (Intel Xeon).", "r²SCAN+SOC single point with band energies, 4 runs (9 atoms, 81 k-points): from 18 s (bands at 4 k-points) to 42 s (bands at 13 k-points) on 4 vCPUs (Intel Xeon), summing to 1.7 min.", "Gaussian-process model of a hybrid's correction to the bands, 3 runs: 2 to 4 s each on 4 vCPUs (Intel Xeon), summing to 8 s.", "HSE06+SOC single point with band energies, 2 runs (9 atoms, 4×4×4 k-mesh, light settings): 3.2 min (bands at 13 k-points) and 3.5 min (bands at 18 k-points) on 16 vCPUs (Intel Xeon).", "BoltzTraP2, band interpolation and Boltzmann transport (9 atoms, 18 bands, 104 irreducible k-points): 19 s on 4 vCPUs (Intel Xeon).", "BoltzTraP2, band interpolation and search for valleys (9 atoms, 18 bands, 104 irreducible k-points): 6 s on 4 vCPUs (Intel Xeon).", "Together these used 2.1 vCPU-hours."]}}